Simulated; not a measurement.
{"material": "amorphous Y₅₃Hf₄₇ oxide", "family": "amorphous high-κ oxides", "design": {"base": "Y", "second": "Hf", "second_percent": 47, "third": null, "third_percent": 0, "fourth": null, "fourth_percent": 0, "nitrogen": 0}, "nominal_atomic_percent": {"Hf": 17.18, "O": 63.44, "Y": 19.38}, "method": "One cell of this glass, which learned potentials quenched from the melt and DFT then relaxed. One cell's values scatter about the glass's. Springs kept the hot anions from pairing. So fast a quench leaves more disorder than a real glass has, and the composition may really crystallise or unmix. VASP then calculated the cells in r²SCAN+rVV10 at one k-point, without spin. A cell counts as relaxed if no force is over 0.15 eV/Å. A learned potential proposes how the ions follow a strain or a field, and directions in which it slides are pinned. That can leave one cell's modulus a fifth too high. The moduli are Voigt's averages, an upper bound. Neighbours are counted within 1.32 times the cation's usual distance to its three nearest anions, and their means are over the cations. The mean bond length averages each kind of bond's median. The formation energy is from the elements' crystals and molecules, whose runs had their own cutoff and k-meshes, with no correction. The electrons' responses are plain r²SCAN's. The spectrum is of independent electrons on a finer mesh, with the empty bands raised by HSE06's shift. Tauc's line is fitted where α is 30,000 to 200,000 per cm, and no gap is given where it ends well below the cells' lowest transitions. The index is at 633 nm, from ε∞ in a finite field, with that spectrum's dispersion.", "check_against_measurements": {"summary": "Against measurements on dense films and bulk glasses of oxides and oxynitrides, this method's mean error, and its root-mean-square error in a change, were: density 1% low and 5% (45 cases); Young's modulus 18% low and 21% (29 cases); index 1% high and 3% (34 cases); dielectric constant κ 3% low and 37% (76 cases); Tauc gap 13% low and 23% (31 cases, and 1 with no value). Over amorphous materials of all sorts, they were 1% high and 2% for 50 bond lengths, and 1% high and 13% for 53 coordination numbers. No formation energy or thermal conductivity was compared.", "properties": {"density": {"bar": "met", "least_change_taken_as_resolved": "12%"}, "Young's modulus": {"bar": "missed, with an error in a change of 21% (23% among films), against a bar of 11% and 64% for predicting no change", "least_change_taken_as_resolved": "26%"}, "refractive index": {"bar": "missed, with an error in a change of 4.1% among films, against a bar of 3.5% and 19% for predicting no change", "least_change_taken_as_resolved": "7%"}, "dielectric constant κ": {"bar": "missed, with an error in a change of 37% (45% among films), against a bar of 15% and 90% for predicting no change", "least_change_taken_as_resolved": "57%"}, "Tauc gap": {"bar": "missed, with an error in a change of 23%, against a bar of 9% and 39% for predicting no change", "least_change_taken_as_resolved": "26%"}, "mean bond length": {"bar": "missed, with an error in a change of 2.7% among films, against a bar of 2% and 22% for predicting no change", "least_change_taken_as_resolved": "4%"}, "mean coordination number": {"bar": "missed, with an error in a change of 13% (15% among films), against a bar of 10% and 69% for predicting no change", "least_change_taken_as_resolved": "17%"}}}, "atoms_in_the_cell": {"Hf": 17, "O": 61, "Y": 18}, "density_g_per_cm3": 7.223, "youngs_modulus_gpa": 118.069, "mean_coordination": 6.314, "mean_bond_length_angstrom": 2.199, "formation_energy_ev_per_atom": -3.779, "bulk_modulus_gpa": 119.8, "shear_modulus_gpa": 44.196, "failures": [], "structure_from_the_learned_potential": {"cubic_cell_side_angstrom": 10.926, "positions_angstrom": {"Hf": [[3.804, 4.318, 3.884], [3.775, 9.677, 2.25], [4.583, 0.722, 4.85], [9.647, 10.903, 1.904], [5.999, 8.107, 0.73], [2.179, 4.223, 8.827], [5.021, 3.203, 8.605], [2.909, 9.833, 7.862], [8.854, 10.189, 9.814], [7.562, 5.693, 10.037], [4.605, 3.533, 0.922], [10.42, 9.675, 6.704], [2.038, 2.66, 6.095], [1.567, 1.669, 2.148], [5.068, 8.087, 4.761], [7.36, 3.335, 5.039], [10.769, 4.787, 3.573]], "O": [[3.674, 2.463, 4.834], [10.182, 9.243, 0.283], [0.331, 3.297, 2.028], [8.723, 9.27, 2.581], [2.009, 5.686, 10.584], [7.328, 5.313, 5.341], [1.968, 8.505, 9.295], [5.872, 3.708, 3.591], [4.171, 5.094, 8.508], [8.627, 0.947, 3.282], [0.874, 3.132, 4.531], [4.499, 7.659, 6.8], [3.27, 2.658, 7.781], [5.371, 10.027, 1.024], [2.957, 0.188, 3.561], [6.512, 1.205, 5.239], [8.321, 0.377, 0.485], [1.636, 6.063, 7.974], [3.172, 8.285, 4.006], [0.31, 0.846, 0.719], [10.673, 10.168, 8.752], [1.534, 9.013, 6.495], [3.634, 2.993, 10.237], [7.374, 6.47, 1.027], [9.031, 10.904, 5.933], [5.858, 7.801, 2.794], [9.758, 7.927, 7.38], [8.922, 6.306, 3.367], [2.342, 0.29, 9.139], [0.909, 3.161, 9.964], [0.158, 6.047, 1.88], [5.696, 6.953, 10.005], [0.328, 0.459, 3.284], [1.711, 8.917, 1.985], [8.684, 4.06, 10.699], [7.502, 8.74, 10.371], [0.801, 0.918, 6.418], [3.175, 2.985, 2.266], [3.13, 4.638, 5.878], [7.761, 10.028, 8.115], [10.321, 8.802, 4.866], [8.71, 2.621, 6.345], [5.318, 10.016, 3.863], [4.552, 9.442, 9.012], [8.976, 1.333, 9.081], [3.996, 10.783, 6.457], [6.979, 8.32, 5.56], [6.093, 3.415, 6.912], [10.905, 5.851, 5.292], [9.609, 6.411, 10.274], [4.909, 6.074, 4.572], [2.924, 0.241, 1.026], [6.124, 4.123, 10.239], [2.097, 5.485, 3.623], [6.044, 1.496, 9.073], [4.434, 5.3, 1.96], [7.258, 6.268, 8.091], [3.863, 7.976, 0.775], [5.686, 1.921, 0.921], [0.843, 3.466, 7.468], [9.068, 3.646, 3.94]], "Y": [[9.378, 7.455, 1.504], [4.528, 0.453, 10.428], [1.989, 6.467, 5.785], [8.969, 6.899, 5.506], [1.332, 9.981, 10.859], [7.653, 10.163, 4.286], [3.569, 7.017, 9.55], [5.524, 5.579, 6.685], [7.545, 2.264, 10.678], [6.423, 8.385, 8.216], [0.147, 7.312, 8.949], [10.064, 1.746, 4.833], [0.245, 1.567, 8.643], [10.769, 4.504, 0.269], [1.337, 9.581, 4.15], [7.531, 1.131, 7.332], [2.377, 6.616, 1.791], [6.704, 5.759, 3.08]]}}, "structure_relaxed_by_dft": {"cubic_cell_side_angstrom": 10.886, "positions_angstrom": {"Hf": [[3.771, 4.311, 3.877], [3.759, 9.644, 2.225], [4.569, 0.735, 4.803], [9.62, 10.836, 1.891], [5.977, 8.078, 0.723], [2.186, 4.198, 8.802], [5.021, 3.19, 8.588], [2.913, 9.772, 7.825], [8.825, 10.142, 9.771], [7.541, 5.676, 9.994], [4.608, 3.531, 0.935], [10.365, 9.661, 6.678], [2.024, 2.614, 6.087], [1.573, 1.651, 2.121], [5.028, 8.069, 4.747], [7.329, 3.313, 5.002], [10.72, 4.794, 3.562]], "O": [[3.65, 2.463, 4.819], [10.149, 9.204, 0.29], [0.331, 3.288, 2.038], [8.671, 9.213, 2.571], [2.033, 5.646, 10.555], [7.277, 5.293, 5.3], [1.971, 8.47, 9.254], [5.831, 3.694, 3.549], [4.169, 5.066, 8.485], [8.59, 0.94, 3.253], [0.863, 3.136, 4.542], [4.416, 7.631, 6.785], [3.27, 2.643, 7.753], [5.363, 9.996, 1.016], [2.936, 0.222, 3.528], [6.494, 1.209, 5.207], [8.277, 0.344, 0.487], [1.642, 6.038, 7.957], [3.147, 8.262, 3.976], [0.297, 0.846, 0.682], [10.655, 10.104, 8.729], [1.518, 8.945, 6.471], [3.647, 2.941, 10.212], [7.347, 6.44, 1.022], [8.984, 0.005, 5.909], [5.838, 7.781, 2.787], [9.675, 7.914, 7.363], [8.911, 6.274, 3.36], [2.351, 0.284, 9.09], [0.934, 3.133, 9.957], [0.167, 6.037, 1.866], [5.684, 6.92, 9.959], [0.322, 0.463, 3.258], [1.68, 8.902, 1.981], [8.662, 4.046, 10.66], [7.499, 8.676, 10.32], [0.8, 0.868, 6.38], [3.151, 2.984, 2.257], [3.133, 4.625, 5.874], [7.74, 10.007, 8.071], [10.263, 8.789, 4.849], [8.692, 2.639, 6.313], [5.29, 9.979, 3.838], [4.558, 9.411, 8.971], [8.96, 1.319, 9.063], [3.961, 10.741, 6.394], [6.92, 8.298, 5.588], [6.079, 3.389, 6.888], [10.849, 5.824, 5.305], [9.575, 6.389, 10.221], [4.864, 6.065, 4.551], [2.909, 0.245, 1.011], [6.103, 4.109, 10.221], [2.066, 5.47, 3.623], [6.049, 1.491, 9.061], [4.402, 5.306, 1.955], [7.235, 6.22, 8.041], [3.84, 7.977, 0.771], [5.677, 1.908, 0.958], [0.842, 3.439, 7.459], [9.016, 3.629, 3.888]], "Y": [[9.346, 7.423, 1.488], [4.506, 0.467, 10.374], [1.985, 6.459, 5.772], [8.918, 6.86, 5.513], [1.331, 9.93, 10.809], [7.624, 10.124, 4.27], [3.565, 6.987, 9.501], [5.479, 5.55, 6.651], [7.531, 2.246, 10.682], [6.426, 8.352, 8.16], [0.137, 7.295, 8.893], [10.021, 1.746, 4.795], [0.264, 1.552, 8.649], [10.741, 4.486, 0.272], [1.338, 9.573, 4.157], [7.514, 1.16, 7.314], [2.37, 6.6, 1.792], [6.678, 5.739, 3.064]]}}, "run_times": ["melt and quench on the learned potential PET-MAD-S 1.6 (with VASP's single points, to correct its pressure), 6 runs (96 to 104 atoms): 7,517 to 14,075 s each on 4 vCPUs (AMD EPYC).", "r²SCAN+rVV10 relaxation in VASP, 6 runs (96 to 104 atoms): 534 to 1,847 s each on 16 vCPUs (AMD EPYC).", "r²SCAN response to a field in VASP, 4 runs (101 to 104 atoms): 2,199 to 3,174 s each on 16 vCPUs (AMD EPYC).", "r²SCAN+rVV10 force constants in VASP, 4 runs (101 to 104 atoms): 855 to 1,377 s each on 16 vCPUs (AMD EPYC).", "r²SCAN+rVV10 elastic constants in VASP, 6 runs (96 to 104 atoms): 1,098 to 2,116 s each on 16 vCPUs (AMD EPYC, Intel Xeon).", "HSE06 levels in VASP, 4 runs (101 to 104 atoms): 372 to 574 s each on 16 vCPUs (AMD EPYC).", "r²SCAN optical spectrum in VASP, 4 runs (101 to 104 atoms): 702 to 1,374 s each on 16 vCPUs (AMD EPYC, Intel Xeon)."]}